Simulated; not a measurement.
{"formula": "LaYTi", "space_group": "P4/nmm", "property": "magnetic moments under pressure", "method": {"name": "r²SCAN, from cells of slightly less and more volume with the shape and atoms relaxed, at 0 K", "program": "dft", "known_error": "In our tests of r²SCAN on three strongly magnetic metals, the net moment's fall with pressure was within 12% of the measured one in two of them, but three times too small in YFe₂, and in 29 crystals whose d ln m/d ln V was 1 or more, another meta-GGA found no magnetic order in half, and typically differed by a factor of two in the rest."}, "notes": ["The remaining notes are on the crystal's structure and ground state.", "r²SCAN can give a metal moments that are too large, or that the real one lacks, and can choose the wrong order."], "values": {"log_moment_slope_with_log_volume": 1.08, "hydrostatic_bulk_modulus_GPa": 41.1}, "structure": {"origin_choice": 2, "cell": {"a": 3.612, "c": 13.5}, "sites": [["La", "2c", 0.25, 0.25, 0.1006], ["Y", "2c", 0.25, 0.25, 0.6948], ["Ti", "2c", 0.25, 0.25, 0.4596]], "relaxed_in": "r²SCAN", "starting_structure": "a calculated one from the Alexandria database"}, "ground_state": {"method": "r²SCAN", "program": "dft", "energy_above_hull_meV_per_atom": 96, "magnetic_order": "ferromagnetic"}, "notes_on_the_results": {"notes": ["With 2% less and more volume (steps of 0.02 in ln V), and the shape and atoms relaxed, in the same magnetic order, the pressure changes by +0.84 and −0.80 GPa, which is a bulk modulus of 41.1 GPa. Each 1% of volume changes a by 0.28% and c by 0.44%.", "The integral of the spin density's size, which is 0.78 μB per atom, changes by −2.29% when squeezed and by +2.04% when stretched, so d ln m/d ln V is 1.08. The net moment changes by −0.013 and +0.017 μB per formula unit."]}, "run_times": {"this_property": ["r²SCAN relaxation in a fixed cell, 5 runs (6 atoms, 484 k-points, spin-polarised): from 25 s (2 steps) to 70 s (4 steps) on 16 vCPUs (Intel Xeon), summing to 3.6 min."]}}